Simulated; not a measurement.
{"formula": "Zn2Ti3O8", "space_group": "P4_332", "property": "point defect", "of": {"defect": "Ti vacancy"}, "method": {"name": "HSE06 supercell at one k-point, with the atoms held where r²SCAN left them after a search in PBEsol, and corrected for its size", "program": "VASP 6.6.1, with our DFT code for the band gap and the permittivities, and pydefect 0.10.1 for the correction", "known_error": "This sort of defect wasn't checked systematically, but donors' levels deeper than 0.1 eV were 0.3 eV from measured ones on average, and anion vacancies' 0.5 eV."}, "notes": ["At a charge of −2 or above, the vacancy's holes can bond the anions around it in many ways. So further starting structures brought those anions together, or moved one towards the empty site. The most promising new structures, if any, were also relaxed in r²SCAN, and count where it finds them clearly lower. A still lower one isn't ruled out.", "Only the nearest neighbours are listed, so longer bonds may be left out.", "The remaining notes are on the crystal's structure and ground state.", "In a wide-gap oxide of Ti, V, Nb, Ta, Mo or W, the gap in r²SCAN is typically 0 to 15% below the measured edge of absorption, by our tests."], "caution": "Some of these results are doubtful; see the notes after them.", "values": {"host_band_gap_eV": 4.42, "stable_charges": null, "transition_levels": [{"charges": "+4/+3", "above_valence_band_eV": 0.44, "below_conduction_band_eV": 3.97}, {"charges": "+3/+1", "above_valence_band_eV": null, "below_conduction_band_eV": null}, {"charges": "+1/0", "above_valence_band_eV": null, "below_conduction_band_eV": null}, {"charges": "0/-1", "above_valence_band_eV": null, "below_conduction_band_eV": null}, {"charges": "-1/-4", "above_valence_band_eV": null, "below_conduction_band_eV": null}]}, "structure": {"cell": {"a": 8.375}, "sites": [["Zn", "8c", 0.2565, 0.2565, 0.2565], ["Ti", "12d", 0.125, 0.3628, 0.8872], ["O", "8c", 0.3916, 0.3916, 0.3916], ["O", "24e", 0.1071, 0.1397, 0.3911]], "relaxed_in": "r²SCAN", "starting_structure": "a calculated one from the Open Quantum Materials Database"}, "ground_state": {"method": "r²SCAN", "program": "our DFT code", "energy_above_hull_meV_per_atom": 0, "magnetic_order": "none"}, "notes_on_the_results": {"notes": ["Charges from +4 to −4 were calculated, in a supercell of 104 atoms whose images lie 11.8 Å apart. There, at one mean-value k-point, away from Γ, VASP relaxed 81 defect structures with PBEsol, and then, with r²SCAN, the best at each charge that the defect held. A relaxation stops, often at its first step in the second functional, once it is predicted to gain under 4 meV more in the first or 8 meV in the second, and that gain is counted. One that runs out of steps may have up to 50 meV left. The size correction (after Kumagai and Oba) uses a static permittivity of 23.", "VASP then ran HSE06 on ten of the defect's structures and on the perfect cell, with the atoms held. Those are the states that were stable in r²SCAN or might become so, and the hybrid hasn't tested any other charge. The valence-band top is the perfect cell's highest level, moved by r²SCAN's step from its k-point to the true top, and the gap of 4.4 eV is HSE06's by our DFT code.", "The study in r²SCAN has these doubts. A separate search, for the crystal's neutral vacancies, which our DFT code relaxed from a learned potential's guesses, found this defect lower, with a formation energy at the valence-band top of 5.48 eV at a charge of 0. So which charges are stable isn't settled, nor is any level or energy that this undercuts. With the Fermi level at the conduction-band bottom, Zn on Ti's site and a distant vacancy of Zn together cost 1.2 eV less, so there this vacancy may turn into such a pair. The hybrid ran only on its structures, so a level beside a charge of +1, 0, −1 and −4 isn't settled here either.", "At a charge of +2 it was run only without spin, between two states that have spin. So a lower state there may have been missed, and the level that skips it isn't settled.", "As the Fermi level rises through the gap, the defect's charge seems to go from +4 to +3, then +1, then 0, then −1, then −4. (+4/+3) lies 0.44 eV above the valence-band top and 3.97 eV below the conduction-band bottom. (+3/+1) isn't settled, and came out 0.59 eV above the valence-band top and 3.83 eV below the conduction-band bottom. It takes more than one electron at once (negative U), and there the charge +2 lies 0.79 eV higher. (+1/0) isn't settled, and came out 1.73 eV above the valence-band top and 2.68 eV below the conduction-band bottom. (0/−1) isn't settled, and came out 2.01 eV above the valence-band top and 2.41 eV below the conduction-band bottom. (−1/−4) isn't settled, and came out 2.20 eV above the valence-band top and 2.21 eV below the conduction-band bottom. It takes more than one electron at once (negative U), and there the charge −2 lies 0.64 eV higher and −3 lies 0.27 eV higher.", "Counting from the valence-band top, the study from r²SCAN's energies, in the same gap, has (+4/+3) at 0.13 eV; (+3/+1) at 0.54 eV; (+1/0) at 1.67 eV; (0/−1) at 1.98 eV; (−1/−4) at 2.05 eV. Not all of that study's levels are settled.", "At a charge of −4, its 6 nearest O (at first 1.86 to 2.06 Å away) move about 0.2 Å outwards. At a charge of −1, with one unpaired electron and 95% of the atoms' spin on two O, one O atom nearby moves 1.5 Å, and then has 1 O at 1.34 Å. At a charge of 0, one O atom nearby moves 1.8 Å, into the empty site, and then has 2 O at 1.41 to 1.52 Å. At a charge of +1, with one unpaired electron and 93% of the atoms' spin on three O, one O atom nearby moves 1.9 Å, into the empty site, and then has 2 O at 1.33 to 1.38 Å. At a charge of +3, with one unpaired electron and 80% of the atoms' spin on three O, one O atom nearby moves 1.3 Å, and then has 1 O at 1.40 Å, while one other O atom moves 1.1 Å, and 4 atoms have between them formed 2 O–O bonds of 1.22 to 1.40 Å.", "At a charge of +3, HSE06 leaves a force of 1.5 eV/Å, net of any in the perfect cell, on an atom, so that state might gain up to some tenths of an eV by relaxing.", "In the study in r²SCAN, the last hole at a charge of +4 is bound hardly more deeply, if at all, than one that traps itself in the perfect crystal, which gains 0.45 eV with its self-interaction avoided. So it may belong or pass to the host, and that charge may not be stable. In such a compound of Ti, HSE06's gap may be too wide as well as too narrow, and the levels' depths err with it.", "The remaining notes are on the crystal's structure and ground state.", "Learned potentials relaxed some other structures of this formula and put them higher, and DFT didn't calculate them, so one may still be lower."]}, "run_times": {"this_property": ["Our DFT code, r²SCAN single point (52 atoms, 3×3×3 k-mesh): 46 s on 4 vCPUs (Intel Xeon Platinum 8259CL).", "Our DFT code, HSE06 single point with band energies (52 atoms, 3×3×3 k-mesh, bands at 1 k-point): 3.3 min on 32 vCPUs (AMD EPYC).", "Our DFT code, r²SCAN single point with band energies (52 atoms, 32 k-points, bands at 4 k-points): 13 s on 16 vCPUs (AMD EPYC).", "Our DFT code, r²SCAN DFPT Γ-point phonons, permittivity and Born charges with their ground state (52 atoms, 3×3×3 k-mesh, further k-points of its own for the field's response): 6.8 min on 4 vCPUs (AMD EPYC 9R45).", "pydefect, finite-size charge corrections, 95 runs: 1 to 5 s each on 4 vCPUs, summing to 3.7 min.", "Its runs, timed or not, include those on the perfect crystal, and the semilocal search for the defect's structures."]}}